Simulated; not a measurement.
{"formula": "Nb4InAlC2", "space_group": "P-6m2", "property": "relaxed structure and formation energy", "method": {"name": "r²SCAN", "program": "dft", "known_error": "On alloys and other crystals with few anions or none in our tests, it missed measured formation enthalpies by 0.05 eV per atom and volumes by 1.5% on average. Its competing phases and elements may have used one too. Put on one zero, their energies agreed within 0.13 meV per atom in nine of ten, but about one magnetic run in fifty ended in another state."}, "notes": ["A learned potential took the relaxation's first steps, and DFT finished it. No distortion of lower symmetry was looked for, except any that an order of spins or orbitals brings, so the crystal may be unstable against one.", "The hull is built from a list of measured and predicted phases of these elements, in the same method. Most of those were relaxed by a learned potential and then loosely by DFT, which in a few left the potential's cell as it was.", "In our tests the cohesive energies of 22 transition metals missed by 0.4 eV per atom on average, and a compound carries its elements' errors in proportion.", "The states at the Fermi level are averaged over about 0.1 eV.", "A label such as Nb1 counts that element's sites, in the structure's order.", "Our list of phases has no other structure of this formula, so none was compared."], "structure": {"cell": {"a": 3.142, "c": 14.216}, "sites": [["Nb", "2g", 0, 0, 0.3428], ["Nb", "2h", "1/3", "2/3", 0.1713], ["In", "1a", 0, 0, 0], ["Al", "1d", "1/3", "2/3", 0.5], ["C", "2i", "2/3", "1/3", 0.2565]], "relaxed_in": "r²SCAN", "before_relaxation": {"source": "a calculated one, made by putting other elements into a structure from the Materials Project or the Crystallography Open Database and relaxing it with the learned potential PET-OMat", "space_group": "P-6m2", "cell": {"a": 3.182, "c": 14.137}, "sites": [["Nb", "2g", 0, 0, 0.3433], ["Nb", "2h", "1/3", "2/3", 0.1722], ["In", "1a", 0, 0, 0], ["Al", "1d", "1/3", "2/3", 0.5], ["C", "2i", "2/3", "1/3", 0.257]]}}, "values": {"formation_energy_eV_per_atom": -0.555, "energy_above_hull_meV_per_atom": 6, "cohesive_energy_eV_per_atom": 6.42, "band_gap_eV": 0.0, "states_at_fermi_level_per_eV_per_atom": 0.44, "unenhanced_sommerfeld_coefficient_mJ_per_K2_per_mol_of_atoms": 1.04, "density_g_per_cm3": 7.34, "volume_Å3_per_atom": 15.19, "magnetic_order": "none", "dimensions_of_bonding": 3, "is_polar": false, "nearest_neighbours_Å": {"Nb–C": 2.18, "Nb–Al": 2.88, "Nb–In": 3.04}, "neighbours": {"Nb1": "3 C at 2.19 Å, 3 Al at 2.88 Å and 9 Nb (3 at 3.04 and 6 at 3.14 Å)", "Nb2": "3 C at 2.18 Å, 3 In at 3.04 Å and 9 Nb (3 at 3.04 and 6 at 3.14 Å)", "In": "6 Nb at 3.04 Å and 6 In at 3.14 Å [anticuboctahedron]", "Al": "6 Nb at 2.88 Å and 6 Al at 3.14 Å [anticuboctahedron]", "C": "6 Nb (3 at 2.18 and 3 at 2.19 Å) [CNb₆ octahedron]"}, "lowest_mixture_of_other_formulas": [{"formula": "Nb2InC", "space_group": "P6_3/mmc", "share_of_atoms": 0.5, "formation_energy_eV_per_atom": -0.525, "structure_is_from": "the Materials Project"}, {"formula": "Nb3Al2C", "space_group": "P4_132", "share_of_atoms": 0.309, "formation_energy_eV_per_atom": -0.555, "structure_is_from": "the Materials Project"}, {"formula": "Nb6C5", "space_group": "C2/m", "share_of_atoms": 0.162, "formation_energy_eV_per_atom": -0.699, "structure_is_from": "the Materials Project"}, {"formula": "NbAl3", "space_group": "I4/mmm", "share_of_atoms": 0.029, "formation_energy_eV_per_atom": -0.481, "structure_is_from": "the Materials Project"}], "energy_above_that_mixture_meV_per_atom": 6}, "notes_on_the_results": {"notes": ["Through its 3 C, each Nb shares edges with 3 Nb, and corners with 9 Nb (Nb–C–Nb 92 to 180°). That count leaves out In and Al.", "The formation energy is relative to bcc Nb, tetragonal In, fcc Al and graphite.", "No lower state came from starting with parallel spins."]}, "run_times": {"relaxation_and_ground_state": ["The learned potential PET-MAD, first guess at the structure, which DFT may not use (8 atoms): 11 s on 4 vCPUs (AMD EPYC).", "r²SCAN single point, 5 runs (8 atoms): from 8 s (363 k-points, light settings) to 17 s (1,024 k-points) on 4 vCPUs (AMD EPYC), summing to 59 s.", "r²SCAN relaxation (8 atoms, 432 k-points, 4 steps): 13 s on 4 vCPUs (AMD EPYC).", "r²SCAN relaxation (8 atoms, 1,024 k-points, 4 steps): 11 s on 16 vCPUs (AMD EPYC).", "r²SCAN single point with band energies (8 atoms, 441 k-points, bands at 164 k-points): 24 s on 4 vCPUs (AMD EPYC).", "Together these used 10 vCPU-minutes."]}}